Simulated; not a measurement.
{"formula": "YScW2N6", "space_group": "C2/c", "property": "dielectric response", "method": {"name": "r²SCAN perturbation theory, at 0 K", "program": "dft", "known_error": "In our tests against measurements, in r²SCAN, electronic permittivities over 5, in transition metals' compounds, were typically 16% too high (12 crystals), and static ones under 20 in those compounds were 13% off (10, mostly measured at room temperature)."}, "notes": ["The indices and the reflectance, at normal incidence, hold well below the gap and above the vibrations, and the polarisability is by Clausius and Mossotti's relation. A single permittivity is a mean over directions, and the single index and the reflectance follow from the mean electronic permittivity. The principal indices are listed lowest first, and the birefringence is their spread.", "Tensors have x along a and y in the plane of a and b, and a Born tensor is that of the atom at its site's listed position, with a row for each direction of the field. An element's sites are numbered in the structure's order.", "The listed frequencies are harmonic, at Γ and transverse, with each degenerate set given once. Stability away from Γ wasn't calculated.", "The values leave out spin–orbit coupling.", "The remaining notes are on the crystal's structure and ground state.", "The gap in r²SCAN is typically 20 to 30% too narrow, by our tests."], "caution": "Some of these results are doubtful; see the notes after them.", "values": {"static_permittivity": 15.6, "electronic_permittivity": 6.68, "ionic_permittivity": 8.88, "refractive_index": 2.58, "principal_refractive_indices": [2.484, 2.615, 2.65], "birefringence": 0.167, "reflectance_below_the_gap": 0.195, "electronic_polarisability_Å3_per_formula_unit": 23.4, "static_permittivity_tensor": [[16.2, 0, 1.4], [0, 14.1, 0], [1.4, 0, 16.3]], "electronic_permittivity_tensor": [[6.87, 0, 0.07], [0, 6.17, 0], [0.07, 0, 7.0]], "born_charges_e": [{"site": "Y", "mean": 4.62, "tensor": [[4.77, 0, 0.01], [0, 4.66, 0], [-0.22, 0, 4.41]]}, {"site": "Sc", "mean": 3.81, "tensor": [[4.22, 0, 1.06], [0, 3.84, 0], [0.82, 0, 3.39]]}, {"site": "W", "mean": 4.72, "tensor": [[4.96, 0.11, -0.31], [-0.4, 3.59, 0.39], [-0.29, 1.63, 5.62]]}, {"site": "N1", "mean": -3.23, "tensor": [[-4.73, 0.67, -1.28], [0.78, -2.29, 0.22], [-1.29, -0.01, -2.65]]}, {"site": "N2", "mean": -2.72, "tensor": [[-2.67, -2.2, -0.28], [-1.69, -3.37, -0.28], [-0.24, -0.54, -2.12]]}, {"site": "N3", "mean": -2.99, "tensor": [[-2.05, -1.62, 1.34], [-1.24, -2.18, 1.6], [1.52, 1.88, -4.75]]}], "infrared_active_frequencies_cm-1": [120, 129, 145, 167, 190, 194, 229, 234, 256, 281, 284, 303, 361, 368, 377, 393, 414, 419, 459, 504, 564, 730, 777, 784, 915, 994, 1051], "permittivity_that_each_adds": [0.19, 0.58, 0.13, 0.22, 0.39, 0.31, 0.54, 0.48, 0.1, 1.2, 0.12, 0.25, 0.14, 0.53, 0.03, 0.24, 0.16, 0.46, 0.0, 0.23, 0.02, 1.1, 0.26, 0.94, 0.25, 0.02, 0.01], "other_optical_frequencies_cm-1": [65, 70, 103, 116, 152, 153, 163, 172, 191, 222, 234, 240, 271, 287, 326, 329, 348, 392, 412, 413, 447, 472, 497, 575, 742, 772, 790, 872, 1003, 1052], "highest_polar_longitudinal_frequency_cm-1": 1054}, "structure": {"cell": {"a": 11.277, "b": 9.448, "c": 6.204, "beta": 114.81}, "sites": [["Y", "4e", 0, 0.0959, 0.25], ["Sc", "4e", 0, 0.7289, 0.25], ["W", "8f", 0.2064, 0.4146, 0.187], ["N", "8f", 0.1131, 0.1084, 0.6708], ["N", "8f", 0.1223, 0.2504, 0.1483], ["N", "8f", 0.145, 0.462, 0.8657]], "relaxed_in": "r²SCAN", "starting_structure": "a calculated one from the Alexandria database"}, "ground_state": {"method": "r²SCAN", "program": "dft", "energy_above_hull_meV_per_atom": 35, "magnetic_order": "none"}, "notes_on_the_results": {"notes": ["The k-mesh may be coarse for the vibrations. It wasn't refined further, since a small error in their forces would change the static permittivity by under 4%.", "Of the 8.88 that the ions add to the mean permittivity, 1.20 comes from the vibration at 281 cm⁻¹ (kinetic energy 79% N and 17% Sc), 1.10 from that at 730 cm⁻¹ (91% N) and 0.94 from that at 784 cm⁻¹ (95% N). The lowest vibration that adds 0.1 or more is at 120 cm⁻¹ (42% W, 27% Y and 20% N), and adds 0.19. The polar vibrations' mean frequency, weighted by what each adds and taken over inverse squares, is 255 cm⁻¹.", "The lowest optical vibration's kinetic energy is 80% W and 16% N, and the highest one's 99% N.", "The structure's symmetry forbids piezoelectricity."]}, "run_times": {"this_property": ["r²SCAN DFPT Γ-point phonons, permittivity and Born charges with their ground state (20 atoms, 60 k-points, further k-points of its own for the field's response): 78 s on 16 vCPUs (Intel Xeon)."]}}